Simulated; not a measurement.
{"formula": "BaFe(AsO4)2", "space_group": "C2/m", "property": "band gap and magnetic moments under pressure", "method": {"name": "r²SCAN+U (U = 2.5 eV on Fe), from cells of slightly less and more volume with the shape and atoms relaxed, at 0 K", "program": "dft", "known_error": "In our tests of r²SCAN on nine mostly stiff crystals without moments, the gap's dE/d ln V was on average 1.0 eV from the measured one and its dE/dP 7 meV per GPa, though a soft crystal's error per GPa can be many times that, and those tests say nothing of a magnet's slopes."}, "notes": ["The remaining notes are on the crystal's structure and ground state.", "In our tests on oxides, the gap in r²SCAN with a U missed measured ones by 0.5 eV on average, and was about as often too wide as too narrow.", "r²SCAN+U can choose the wrong magnetic order, or give one to a crystal that really has none."], "caution": "Some of these results are doubtful; see the notes after them.", "structure": {"cell": {"a": 7.966, "b": 5.458, "c": 7.868, "beta": 96.43}, "sites": [["Ba", "2a", 0, 0, 0], ["Fe", "2c", 0, 0, 0.5], ["As", "4i", 0.3781, 0, 0.7026], ["O", "4i", 0.2302, 0, 0.5268], ["O", "4i", 0.3148, 0, 0.8967], ["O", "8j", 0.0009, 0.247, 0.3134]], "relaxed_in": "r²SCAN+U (U = 2.5 eV on Fe)", "starting_structure": "a calculated one, made by putting other elements into a structure from the Materials Project or the Crystallography Open Database and relaxing it with the learned potential PET-OMat"}, "values": {"gap_slope_with_pressure_meV_per_GPa": null, "gap_slope_with_log_volume_eV": null, "least_direct_gap_slope_with_log_volume_eV": null, "log_moment_slope_with_log_volume": null, "hydrostatic_bulk_modulus_GPa": null}, "ground_state": {"method": "r²SCAN+U", "program": "dft", "energy_above_hull_meV_per_atom": 65, "band_gap_eV": 0.61, "magnetic_order": "antiferromagnetic"}, "notes_on_the_results": {"notes": ["Under pressure the cell has a strain that costs next to nothing, so no slope is given.", "Its elastic constants didn't settle whether the structure is mechanically stable, and these results are for it with its symmetry kept."]}, "run_times": {"this_property": ["r²SCAN+U relaxation in a fixed cell, 7 runs (24 atoms, 120 k-points, spin-polarised): from 65 s (5 steps) to 2.1 min (7 steps) on 16 vCPUs (AMD EPYC), summing to 11 min."]}}